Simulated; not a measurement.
{"formula": "Mn2Zn6Ge", "space_group": "C2/m", "property": "relaxed structure and formation energy", "method": {"name": "r²SCAN", "program": "dft", "known_error": "On magnetic metals in our tests, it missed measured formation enthalpies by 0.08 eV per atom and volumes by 2% on average. Its competing phases and elements may have used any of our builds. Put on one zero, their energies agreed within 0.13 meV per atom in nine of ten, but about one magnetic run in fifty ended in another state."}, "notes": ["A learned potential took the relaxation's first steps, and DFT finished it. No distortion of lower symmetry was looked for, except any that an order of spins or orbitals brings, so the crystal may be unstable against one.", "The hull is built from a list of measured and predicted phases of these elements, in the same method. Most of those were relaxed by a learned potential and then loosely by DFT, which in a few left the potential's cell as it was.", "In our tests the cohesive energies of 22 transition metals missed by 0.4 eV per atom on average, and a compound carries its elements' errors in proportion.", "The states at the Fermi level are averaged over about 0.1 eV.", "A label such as Zn1 counts that element's sites, in the structure's order.", "The formation energy is relative to antiferromagnetic δ-Mn (lower in r²SCAN than its usual form), hcp Zn and diamond Ge.", "Our list of phases has no other structure of this formula, so none was compared.", "r²SCAN can give a metal moments that are too large, or that the real one lacks, and can choose the wrong order."], "structure": {"cell": {"a": 11.823, "b": 3.803, "c": 6.033, "beta": 108.49}, "sites": [["Mn", "4i", 0.4494, 0, 0.6878], ["Zn", "4i", 0.1106, 0, 0.6511], ["Zn", "4i", 0.2291, 0, 0.3415], ["Zn", "4i", 0.3268, 0, 0.0019], ["Ge", "2a", 0, 0, 0]], "relaxed_in": "r²SCAN", "before_relaxation": {"source": "a calculated one from the Alexandria database", "space_group": "C2/m", "cell": {"a": 11.948, "b": 3.788, "c": 6.003, "beta": 108.3}, "sites": [["Mn", "4i", 0.4499, 0, 0.6898], ["Zn", "4i", 0.1085, 0, 0.6488], ["Zn", "4i", 0.228, 0, 0.3407], ["Zn", "4i", 0.3284, 0, 0.0023], ["Ge", "2a", 0, 0, 0]]}}, "values": {"formation_energy_eV_per_atom": -0.035, "energy_above_hull_meV_per_atom": 55, "cohesive_energy_eV_per_atom": 2.16, "band_gap_eV": 0.0, "states_at_fermi_level_per_eV_per_atom": 0.3, "unenhanced_sommerfeld_coefficient_mJ_per_K2_per_mol_of_atoms": 0.71, "density_g_per_cm3": 7.42, "volume_Å3_per_atom": 14.29, "magnetic_order": "antiferromagnetic", "kind_of_order_is_decided_in_this_method": true, "net_moment_μB_per_formula_unit": 0.0, "dimensions_of_bonding": 3, "is_polar": false, "nearest_neighbours_Å": {"Mn–Ge": 2.61, "Zn–Zn": 2.62}, "neighbours": {"Mn": "2 Ge at 2.61 Å, 9 Zn at 2.71 to 2.80 Å and 1 Mn at 2.88 Å [cuboctahedron]", "Zn1": "7 Zn (2 at 2.67, 2 at 2.68 and 3 at 2.75 Å), 4 Mn (2 at 2.72 and 2 at 2.75 Å) and 1 Ge at 2.81 Å [cuboctahedron]", "Zn2": "8 Zn at 2.63 to 2.73 Å, 3 Mn (1 at 2.77 and 2 at 2.80 Å) and 1 Ge at 2.84 Å [cuboctahedron]", "Zn3": "8 Zn at 2.62 to 2.75 Å, 2 Mn at 2.71 and 2.73 Å and 2 Ge at 2.80 Å [cuboctahedron]", "Ge": "4 Mn at 2.61 Å and 8 Zn (4 at 2.80, 2 at 2.81 and 2 at 2.84 Å) [cuboctahedron]"}, "shortest_distances_of_other_pairs_Å": {"Ge–Ge": 3.8}, "lowest_mixture_of_other_formulas": [{"formula": "MnZn3", "space_group": "Pm-3m", "share_of_atoms": 0.889, "formation_energy_eV_per_atom": -0.101, "structure_is_from": "the Materials Project"}, {"formula": "Ge", "share_of_atoms": 0.111}], "energy_above_that_mixture_meV_per_atom": 55}, "run_times": {"relaxation_and_ground_state": ["The learned potential PET-OMat, first guess at the structure, which DFT may not use (9 atoms): 10 s on 4 vCPUs (AMD EPYC).", "r²SCAN single point (9 atoms, 72 k-points, spin-polarised): 11 s on 4 vCPUs (AMD EPYC).", "r²SCAN single point, 18 runs (spin-polarised): from 8 s (9 atoms, 400 k-points, light settings) to 51 s (18 atoms, 432 k-points) on 16 vCPUs, summing to 5.4 min.", "r²SCAN relaxation, 6 runs (spin-polarised): from 20 s (9 atoms, 336 k-points, 5 steps) to 76 s (18 atoms, 432 k-points, 4 steps) on 16 vCPUs, summing to 3.5 min.", "r²SCAN single point with band energies (18 atoms, 432 k-points, bands at 253 k-points, spin-polarised): 64 s on 16 vCPUs (AMD EPYC).", "Together these used 2.7 vCPU-hours."]}}